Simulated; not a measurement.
{"formula": "PbF2", "space_group": "Fm-3m", "property": "surface energy and band edges", "of": {"face": "(3 3 1)", "termination": "F, with Pb at 0.34 Å beneath it as cut"}, "method": {"name": "r²SCAN on a slab, with HSE06 for the band edges that are marked so", "program": "dft", "known_error": "In our tests on ten faces, ionisation energies were on average 0.4 eV off in HSE06 and 0.8 in r²SCAN, and up to 1.1 and 1.7 too low (MgO), and seven faces' affinities 0.3 and 0.4 eV off on average, and up to 0.9 and 1.2; the surface energy is untested."}, "notes": ["The cut breaks 15.7 Pb–F (2.56 Å) bonds per nm², for the two new faces together.", "The slab is bare and stoichiometric. A learned potential (PET-OMat) chose its cut and starting positions, from which r²SCAN relaxed it, with its middle held. A reconstruction may have been missed.", "The remaining notes are on the crystal's structure and ground state.", "Without spin–orbit coupling, the gap in r²SCAN of a halide of Tl or Pb is typically about 10% too narrow.", "With spin–orbit coupling a gap in r²SCAN is usually too narrow, so it needn't be nearer the real one than the gap without."], "values": {"surface_energy_J_per_m2": 0.28, "ionisation_energy_eV": 6.72, "electron_affinity_eV": 1.79, "ionisation_energy_hse06_eV": 7.23, "electron_affinity_hse06_eV": 1.5, "gap_at_face_eV": 4.93, "tensile_surface_stress_averaged_over_directions_N_per_m": 0.1, "outer_atoms_move_out_from_slab_middle_A": {"F": -0.23}}, "structure": {"cell": {"a": 5.921}, "sites": [["Pb", "4a", 0, 0, 0], ["F", "8c", 0.25, 0.25, 0.25]], "relaxed_in": "r²SCAN", "starting_structure": "a measured one from the Crystallography Open Database", "slab": {"atoms": 42, "thickness_A": 19.0, "surface_cell": {"a": 4.19, "b": 9.36, "gamma": 77.1}}}, "ground_state": {"method": "r²SCAN", "program": "dft", "energy_above_hull_meV_per_atom": 0, "magnetic_order": "none"}, "notes_on_the_results": {"notes": ["The values leave out spin–orbit coupling, which takes the crystal's gap from 4.93 to 4.52 eV, and can move both band edges."]}, "run_times": {"this_property": ["The learned potential PET-OMat, first guess at the structure, which DFT may not use (3 atoms): 10 s on 4 vCPUs (AMD EPYC).", "The learned potential PET-OMat, screening and relaxations of candidate slabs, 3 runs (at most 128 atoms): from 49 s (1 face) to 56 s (7 faces) on 16 vCPUs (AMD EPYC), summing to 2.6 min.", "r²SCAN relaxation in a fixed cell, 3 runs (cell with vacuum): from 16 s (15 atoms, 16 k-points, 4 steps) to 28 s (21 atoms, 12 k-points, 5 steps) on 4 vCPUs (Intel Xeon), summing to 60 s.", "r²SCAN relaxation in a fixed cell, 5 runs (cell with vacuum): from 17 s (30 atoms, 12 k-points, 5 steps) to 33 s (60 atoms, 8 k-points, 5 steps) on 16 vCPUs (Intel Xeon), summing to 2.3 min.", "r²SCAN single point, 13 runs: from 5 s (3 atoms, 200 k-points) to 53 s (30 atoms, 15 k-points, cell with vacuum) on 4 vCPUs (Intel Xeon), summing to 4.2 min.", "r²SCAN single point, 3 runs (cell with vacuum): from 15 s (60 atoms, 10 k-points) to 29 s (42 atoms, 15 k-points) on 16 vCPUs (Intel Xeon), summing to 70 s.", "r²SCAN single point with band energies, 4 runs (cell with vacuum): from 15 s (21 atoms, 25 k-points, bands at 16 k-points) to 50 s (60 atoms, 10 k-points, bands at 21 k-points) on 16 vCPUs (Intel Xeon), summing to 2.3 min.", "r²SCAN single point with band energies (3 atoms, 5×5×5 k-mesh, bands at 1 k-point): 5 s on 4 vCPUs (Intel Xeon).", "HSE06 single point with band energies, 2 runs (3 atoms, 5×5×5 k-mesh): 5 s (bands at 3 k-points) and 6 s (bands at 1 k-point) on 16 vCPUs (AMD EPYC).", "HSE06 single point, 4 runs (cell with vacuum): from 6 s (15 atoms, 9 k-points) to 37 s (42 atoms, 6 k-points) on 16 vCPUs, summing to 80 s.", "Together these used 3.0 vCPU-hours.", "These runs were for 4 cuts of its faces together."]}}